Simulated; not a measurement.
{"formula": "Mg5Pt4Ga", "space_group": "P4/mmm", "property": "orbital make-up of the electronic states", "method": {"name": "r²SCAN, with Löwdin's projections of the states", "program": "our DFT code", "known_error": "In our tests on 61 crystals, our DFT code and VASP agreed within 0.05 eV on a centre and 1 point on a share nine times in ten, but another choice of orbitals often changes a share by 10 to 60% of itself, and typically moves a centre by 0.1 eV, or by 0.3 for an early metal's d and 0.7 for a metal's p."}, "notes": ["Our DFT code projects the states on free atoms' orbitals, made orthogonal by Löwdin's method, and our own script averages over energy, so counts and shares are approximate.", "A shell's centre is the mean energy of the middle 80% of its filled states, over all its element's atoms, and its marks are the means around their 10% and 90% points. Its count includes its share of the bonds, so a formally empty shell has one too.", "Energies are from the Fermi level, and states are counted down to −12 eV, or −17 for Ga 4s and Ga 4p. A shell may have gaps between its marks, so its centre is a mean and needn't be a level. Weight in a distant band can pull a mark far out, and the centre too.", "Densities of states are of both spins, and are converged to about 5%, except beside narrow peaks and in dips. Those at the Fermi level are averaged over about 0.1 eV, so beside a steep edge they take in its tail.", "These states are calculated without spin–orbit coupling, which would split Pt 5d."], "caution": "Some of these results are doubtful; see the notes after them.", "structure": {"cell": {"a": 3.19, "c": 15.682}, "sites": [["Mg", "1a", 0, 0, 0], ["Mg", "2g", 0, 0, 0.1948], ["Mg", "2g", 0, 0, 0.3883], ["Pt", "2h", 0.5, 0.5, 0.0973], ["Pt", "2h", 0.5, 0.5, 0.2945], ["Ga", "1d", 0.5, 0.5, 0.5]], "relaxed_in": "r²SCAN", "starting_structure": "a calculated one from the Alexandria database"}, "values": {"filled_shells": {"Pt 5d": {"electrons_per_atom": 9.4, "centre_eV": -3.38, "lower_mark_eV": -4.9, "upper_mark_eV": -1.9}, "Ga 4s": {"electrons_per_atom": 1.5, "centre_eV": -6.15, "lower_mark_eV": -9.1, "upper_mark_eV": -1.7}, "Ga 4p": {"electrons_per_atom": 2.8, "centre_eV": -3.18, "lower_mark_eV": -7.1, "upper_mark_eV": -0.7}}, "states_at_the_fermi_level_per_eV_per_atom": 0.32, "mean_states_per_eV_per_atom_in_ranges_from_the_fermi_level": {"−1.5 to 0 eV": 0.31, "−0.3 to 0 eV": 0.34, "0 to 0.3 eV": 0.29, "0 to 1.5 eV": 0.29}, "shares_at_the_fermi_level_percent": {"Pt 5d": 33, "Ga 4p": 12, "Ga 4s": 4, "the rest": 50}, "states_at_the_fermi_level_per_eV_per_atom_of_its_element": {"Pt 5d": 0.26, "Ga 4s": 0.13, "Ga 4p": 0.39}}, "ground_state": {"method": "r²SCAN", "program": "our DFT code", "energy_above_hull_meV_per_atom": 85, "magnetic_order": "none"}, "notes_on_the_results": {"notes": ["Within 1.5 eV of the Fermi level the density of states, per eV and atom and averaged over about 0.1 eV, is highest (0.41) at −1.45 eV. Within 1.5 eV of the Fermi level it is lowest (0.22) at −0.80 eV.", "The rest of the states lies in shells that aren't named, such as most elements' outer s, or in no orbital, as between the atoms. At the Fermi level it is so large that the named shells are a poor description. Most metals' empty p shells aren't projected on, so their neighbours' counts and shares take in part of that weight.", "The remaining notes are on the crystal's structure and ground state.", "Started from a learned potential's guess instead, DFT relaxes the crystal into another form, with space group P4/mmm and 16.06 Å³ per atom, which is 21 meV per atom lower, and which the energy above the hull doesn't count."]}, "run_times": {"this_property": ["Our DFT code, r²SCAN single point with density of states (10 atoms, 363 k-points, 2,205-point k-mesh for the density of states): 11 s on 16 vCPUs (AMD EPYC)."]}}